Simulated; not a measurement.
{"formula": "ScZrMoO6", "space_group": "P4_2nm", "property": "refractive index and optical absorption", "method": {"name": "r²SCAN+U by independent particles, moved to HSE06's gap, without excitons, local fields, phonons or spin–orbit coupling", "program": "dft", "known_error": "We have no test on magnets, and in our tests on 54 other crystals with direct gaps over 1.2 eV, it missed the refractive index measured below the gap by 3% on average."}, "notes": ["Those differ slightly, which adds to the error of any difference between the runs, and can by itself fail a check.", "In a magnet one shift for all transitions is crude, and those within an ion's own shell, which colour many such crystals, are missing.", "The onsets share the error of HSE06's gap. In our one test on a magnet of a 4d or 5d metal HSE06's gap was about 2 eV wider than the measured one, and in 44 magnetic insulators of 3d metals it missed by 0.7 eV on average.", "The remaining notes are on the crystal's structure and ground state.", "The gap in r²SCAN+U may be too narrow, but a U on Mo or W can also open a gap in a crystal that is really a metal.", "r²SCAN+U can choose the wrong magnetic order, or give one to a crystal that really has none.", "A U can give moments to a compound with one d electron that really has none, as it does the metal SrVO₃, and VO₂, whose ions really pair."], "caution": "Some of these results are doubtful; see the notes after them.", "values": {"refractive_index_at_long_wavelengths": 2.32, "electronic_permittivity": 5.4, "refractive_index_at_589_nm": 2.51, "refractive_index_at_589_nm_by_polarisation": {"across c": 2.52, "along c": 2.48}, "birefringence_at_long_wavelengths": 0.014, "birefringence_at_589_nm": 0.068, "abbe_number": null, "onset_of_direct_absorption_at_1_per_μm_eV": 2.18, "onset_above_band_gap_eV": 0.11, "onset_of_direct_absorption_at_10_per_μm_eV": 3.62, "direct_absorption_at_589_nm_per_μm": 0.19, "efficiency_of_an_ideal_solar_cell_0.5_μm_thick_by_direct_absorption_percent": 13.5}, "structure": {"cell": {"a": 4.751, "c": 9.599}, "sites": [["Sc", "2a", 0, 0, 0], ["Zr", "2a", 0, 0, 0.3408], ["Mo", "2a", 0, 0, 0.6703], ["O", "4c", 0.1926, 0.1926, 0.8297], ["O", "4c", 0.1921, 0.1921, 0.509], ["O", "4c", 0.2143, 0.2143, 0.1713]], "relaxed_in": "r²SCAN+U (U = 2.7 eV on Mo)", "starting_structure": "a calculated one from the Alexandria database"}, "ground_state": {"method": "r²SCAN+U", "program": "dft", "energy_above_hull_meV_per_atom": 57, "magnetic_order": "antiferromagnetic"}, "notes_on_the_results": {"notes": ["Every transition is moved up by 0.37 eV, which makes the least direct gap 2.07 eV, as in HSE06. That is also its band gap.", "The transition across r²SCAN+U's least direct gap is forbidden or nearly so: its Kane energy 2|p|²/m is under 0.01 eV. The first transition at that point whose mean Kane energy is 1 eV or more lies 1.97 eV higher.", "Some polarisation reaches 1 per μm at 2.13 eV, and at 2.24 eV all of them do, a spread of 0.11 eV. By axis, it is first reached at 2.15 eV across c and 2.23 eV along c.", "Up to 9 eV, the mean ε₂, smoothed, has peaks of 0.47 at 2.3 eV, 5.8 at 4.2 eV, 5.2 at 6.4 eV and 5.2 at 7.1 eV.", "Light of 589 nm lies above the direct gap, so the index there is the real part of a complex one, which we haven't tested and which can change fast with the wavelength. The mean index rises by 0.0258 from 656 to 486 nm, for an Abbe number of 58.6, which doesn't count, since the crystal absorbs at or near those wavelengths.", "Sunlight (AM1.5G) offers 13.1 mA/cm² above the band gap of 2.07 eV, of which a film 500 nm thick on a mirror, with no reflection at its front, absorbs 8.3. With only the radiative loss of a perfect absorber with that gap, a film's efficiency would be 13.5%.", "The order of its spins splits polarisations that the given structure makes alike, so the spread of the onsets is unsure, and the birefringence may owe something to that order.", "HSE06 can hold up moments and open a false gap in a compound of a 4d or 5d metal that is really a metal, as many ruthenates and molybdates are."]}, "run_times": {"this_property": ["HSE06 single point with band energies (36 atoms, 45 k-points, bands at 10 k-points, spin-polarised): 3.4 min on 32 vCPUs (AMD EPYC).", "PBEsol+U single point, 2 runs (36 atoms, 12 k-points, spin-polarised): 19 to 43 s each on 4 vCPUs (AMD EPYC).", "PBEsol+U search for the lowest filling of the orbitals (36 atoms, 12 k-points, spin-polarised, light settings): 2.3 min on 4 vCPUs (AMD EPYC).", "HSE06 single point with band energies (36 atoms, 45 k-points, bands at 10 k-points, spin-polarised): 21 min on 32 vCPUs (AMD EPYC).", "r²SCAN+U single point with independent-particle optics, 2 runs (36 atoms, 96 k-points, spin-polarised): 3.2 min (1 k-point for the optics, 109 empty bands) and 94 min (158 empty bands) on 16 vCPUs (AMD EPYC).", "Together these used 39 vCPU-hours."]}}